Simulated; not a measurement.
{"formula": "CoPd3", "space_group": "I4/mmm", "property": "relaxed structure and formation energy", "method": {"name": "r²SCAN", "program": "dft", "known_error": "On magnetic metals in our tests, it missed measured formation enthalpies by 0.08 eV per atom and volumes by 2% on average. Its competing phases and elements may have used any of our builds. Put on one zero, their energies agreed within 0.13 meV per atom in nine of ten, but about one magnetic run in fifty ended in another state."}, "notes": ["A learned potential took the relaxation's first steps, and DFT finished it. No distortion of lower symmetry was looked for, except any that an order of spins or orbitals brings, so the crystal may be unstable against one.", "The hull is built from a list of measured and predicted phases of these elements, in the same method. Most of those were relaxed by a learned potential and then loosely by DFT, which in a few left the potential's cell as it was.", "In our tests the cohesive energies of 22 transition metals missed by 0.4 eV per atom on average, and a compound carries its elements' errors in proportion.", "The states at the Fermi level are averaged over about 0.1 eV.", "A label such as Pd1 counts that element's sites, in the structure's order.", "The formation energy is relative to ferromagnetic fcc Co (lower in r²SCAN than its usual form) and fcc Pd (ferromagnetic in r²SCAN, unlike the real metal; the moments lower that metal by about 10 meV per Pd atom).", "r²SCAN puts the magnetic metals Cr, Fe and Co too low in energy beside many of their compounds, so one that has been made can seem unstable, most of all where that element is among its competing phases. In our tests, the formation energies of CoSb, Co₂P, Zr₂Co, HfCo₂, FeGe, FeSi and Cr₃Si lay about 0.1 to 0.2 eV per atom above measured ones, but those of Pt's alloys with Cr or Fe (CrPt₃, FePt, FePt₃ and Fe₃Pt) lay about as far below.", "r²SCAN can give a metal moments that are too large, or that the real one lacks, and can choose the wrong order."], "values": {"formation_energy_eV_per_atom": 0.014, "energy_above_hull_meV_per_atom": 37, "cohesive_energy_eV_per_atom": 4.24, "band_gap_eV": 0.0, "states_at_fermi_level_per_eV_per_atom": 0.94, "unenhanced_sommerfeld_coefficient_mJ_per_K2_per_mol_of_atoms": 2.23, "density_g_per_cm3": 11.01, "volume_Å3_per_atom": 14.26, "magnetic_order": "ferromagnetic", "kind_of_order_is_decided_in_this_method": true, "net_moment_μB_per_formula_unit": 3.17, "dimensions_of_bonding": 3, "is_polar": false, "nearest_neighbours_Å": {"Co–Pd": 2.71, "Pd–Pd": 2.71}, "neighbours": {"Co": "12 Pd (4 at 2.71, 4 at 2.72 and 4 at 2.75 Å) [cuboctahedron]", "Pd1": "8 Pd (4 at 2.71 and 4 at 2.72 Å) and 4 Co at 2.75 Å [cuboctahedron]", "Pd2": "8 Pd (4 at 2.71 and 4 at 2.74 Å) and 4 Co at 2.72 Å [cuboctahedron]", "Pd3": "4 Co at 2.71 Å and 8 Pd (4 at 2.72 and 4 at 2.74 Å) [cuboctahedron]"}, "shortest_distances_of_other_pairs_Å": {"Co–Co": 3.83}, "lowest_mixture_of_other_formulas": [{"formula": "CoPd2", "space_group": "I4/mmm", "share_of_atoms": 0.625, "formation_energy_eV_per_atom": -0.025, "structure_is_from": "Alexandria"}, {"formula": "CoPd8", "space_group": "I4/mmm", "share_of_atoms": 0.375, "formation_energy_eV_per_atom": -0.021, "structure_is_from": "OQMD"}], "energy_above_that_mixture_meV_per_atom": 37}, "measured": ["Measured on Pd3Co (phase not stated): saturation moment per atom 0.85 μB (extrapolated to 0 K and infinite field, magnetic induction).", "Measured on CoPd3 (alloy, Fm-3m): saturation moment per atom 0.85 μB (magnetic induction).", "Measured on CoPd3 (phase not stated): saturation moment per atom 0.84 μB."], "structure": {"cell": {"a": 3.826, "c": 15.589}, "sites": [["Co", "4e", 0, 0, 0.1263], ["Pd", "4c", 0, 0.5, 0], ["Pd", "4d", 0, 0.5, 0.25], ["Pd", "4e", 0, 0, 0.3757]], "relaxed_in": "r²SCAN", "before_relaxation": {"source": "a calculated one from the Alexandria database", "space_group": "I4/mmm", "cell": {"a": 3.852, "c": 15.594}, "sites": [["Co", "4e", 0, 0, 0.1268], ["Pd", "4c", 0, 0.5, 0], ["Pd", "4d", 0, 0.5, 0.25], ["Pd", "4e", 0, 0, 0.3755]]}}, "notes_on_the_results": {"notes": ["Another structure of this formula, one from Alexandria in space group P4/mmm, lies 33 meV per atom below the crystal. That structure has a formation energy of −0.019 eV per atom and 14.1 Å³ per atom, and is listed with 4 atoms in its primitive cell. On its own mesh of k-points, that structure's gap is zero in r²SCAN.", "The relaxed crystal is itself among the listed phases, one built by analogy with a form of MnPd₃."]}, "run_times": {"relaxation_and_ground_state": ["The learned potential PET-OMat, first guess at the structure, which DFT may not use (8 atoms): 8 s on 4 vCPUs (Intel Xeon).", "r²SCAN single point, 12 runs: from 7 s (8 atoms, 400 k-points, light settings) to 42 s (16 atoms, 196 k-points, spin-polarised, light settings) on 4 vCPUs (AMD EPYC), summing to 4.4 min.", "r²SCAN single point, 6 runs (spin-polarised): from 16 s (16 atoms, 200 k-points, light settings) to 96 s (32 atoms, 128 k-points, light settings) on 16 vCPUs (AMD EPYC), summing to 4.0 min.", "r²SCAN relaxation, 3 runs (spin-polarised): from 14 s (8 atoms, 400 k-points, 6 steps) to 47 s (16 atoms, 160 k-points, 5 steps) on 16 vCPUs (AMD EPYC), summing to 85 s.", "r²SCAN single point with band energies (8 atoms, 784 k-points, bands at 172 k-points, spin-polarised): 23 s on 16 vCPUs (AMD EPYC).", "Together these used 1.9 vCPU-hours."]}}